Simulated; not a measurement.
{"formula": "Sr2Cu3AgSn4", "space_group": "P-4m2", "property": "electric field gradients and quadrupole couplings", "method": {"name": "r²SCAN", "program": "dft", "known_error": "In our tests on 74 crystals, 83 quadrupole couplings of various elements lay typically 10% from the measured ones, and within 25% four times in five, though small ones can be far off."}, "notes": ["The gradients are for atoms at rest. Vzz is the tensor's principal value of largest size. A coupling is the size of eQVzz/h, for the isotope's tabulated quadrupole moment Q (Stone, IAEA, INDC(NDS)-0833, 2021). A site's number counts its element's sites in the structure's order.", "Spin–orbit coupling is left out, which can move the gradients at and beside Sn. In our tests it moved some heavy elements' by next to nothing, and Bi's in Bi₂Se₃ by over half."], "caution": "Some of these results are doubtful; see the notes after them.", "structure": {"cell": {"a": 4.573, "c": 10.933}, "sites": [["Sr", "2g", 0, 0.5, 0.2452], ["Cu", "1a", 0, 0, 0], ["Cu", "2g", 0, 0.5, 0.6293], ["Ag", "1b", 0.5, 0.5, 0], ["Sn", "1c", 0.5, 0.5, 0.5], ["Sn", "1d", 0, 0, 0.5], ["Sn", "2g", 0, 0.5, 0.8661]], "relaxed_in": "r²SCAN", "starting_structure": "a calculated one from the Alexandria database"}, "values": {"sites": {"Sr": {"Vzz_1e21_V_per_m2": 2.0, "asymmetry": 0.01, "isotope": "87Sr", "quadrupole_coupling_size_MHz": 14.8, "highest_NQR_line_MHz": 2.46}, "Cu1": {"Vzz_1e21_V_per_m2": -0.39, "asymmetry": 0.0, "Vzz_axis": "along c", "isotope": "63Cu", "quadrupole_coupling_size_MHz": 2.08, "highest_NQR_line_MHz": 1.04}, "Cu2": {"Vzz_1e21_V_per_m2": -0.79, "asymmetry": 0.04, "Vzz_axis": "along c (towards a neighbouring Sn)", "isotope": "63Cu", "quadrupole_coupling_size_MHz": 4.22, "highest_NQR_line_MHz": 2.11}, "Ag": {"Vzz_1e21_V_per_m2": -0.65, "asymmetry": 0.0}, "Sn1": {"Vzz_1e21_V_per_m2": -14.5, "asymmetry": 0.0}, "Sn2": {"Vzz_1e21_V_per_m2": -14.8, "asymmetry": 0.0}, "Sn3": {"Vzz_1e21_V_per_m2": 1.31, "asymmetry": 0.69}}}, "ground_state": {"method": "r²SCAN", "program": "dft", "energy_above_hull_meV_per_atom": 28, "magnetic_order": "none"}, "notes_on_the_results": {"notes": ["At Cu2, a coarser mesh of k-points changes the gradient by 6%.", "By Löwdin's projections, Cu1's d orbitals hold 9.75 electrons, and dxy + dx²−y² − (dxz + dyz)/2 − dz² is +0.01, with z along the axis of Vzz; Cu2's d orbitals hold 9.74 electrons, and dxy + dx²−y² − (dxz + dyz)/2 − dz² is 0.00, with z along the axis of Vzz. These counts move charge from anions to cations, so they compare only between sites with like neighbours, and to about 0.03 electron. A positive imbalance makes Vzz more positive, but uneven p orbitals, which aren't counted, often outweigh it.", "At Sr, Ag, Sn1, Sn2 and Sn3, a coarser mesh of k-points may change the gradient by up to a quarter, or by 0.04 × 10²¹ V/m² where it is small."]}, "run_times": {"this_property": ["r²SCAN single point with electric field gradients (10 atoms, 1,690 k-points): 32 s on 16 vCPUs (AMD EPYC).", "r²SCAN single point with electric field gradients (10 atoms, 784 k-points): 69 s on 4 vCPUs (AMD EPYC).", "r²SCAN single point (10 atoms, 384 k-points): 55 s on 4 vCPUs (Intel Xeon).", "Together these used 17 vCPU-minutes."]}}